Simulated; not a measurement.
{"formula": "NaBH4", "space_group": "P4_2/nmc", "property": "point defect", "of": {"defect": "Ge on B's site"}, "method": {"name": "r²SCAN supercell at one k-point, searched from several starting structures in PBEsol, corrected for its size, and set against HSE06's band edges", "program": "VASP 6.6.1, with our DFT code for the band edges and the permittivity, and pydefect 0.10.1 for the correction"}, "notes": ["Charges from +1 to −1 were calculated, in a supercell of 96 atoms whose images lie 10.4 Å apart. There, at one mean-value k-point, away from Γ, VASP relaxed twelve defect structures with PBEsol, and then, with r²SCAN, the best at each charge that the defect held. A relaxation stops, often at its first step in the second functional, once it is predicted to gain under 4 meV more in the first or 8 meV in the second, and that gain is counted. One that runs out of steps may have up to 50 meV left. The size correction (after Kumagai and Oba) uses a static permittivity of 4.9 to 7.6 by axis.", "The remaining notes are on the crystal's structure and ground state.", "The gap in r²SCAN is typically 20 to 30% too narrow, by our tests."], "caution": "Some of these results are doubtful; see the notes after them.", "structure": {"origin_choice": 2, "cell": {"a": 4.294, "c": 5.802}, "sites": [["Na", "2a", 0.75, 0.25, 0.75], ["B", "2b", 0.75, 0.25, 0.25], ["H", "8g", 0.25, 0.5175, 0.6295]], "relaxed_in": "r²SCAN", "starting_structure": "a calculated one from the Materials Project"}, "values": {"host_band_gap_eV": 7.62, "stable_charges": [1, -1], "transition_levels": [{"charges": "+1/-1", "above_valence_band_eV": 5.05, "below_conduction_band_eV": 2.57}], "formation_energy_with_fermi_level_at_valence_band_top_eV": {"+1": -1.2, "0": 3.97, "-1": 8.89}, "formation_energy_with_fermi_level_in_mid_gap_eV": 2.61, "growth_for_these_energies": {"chemical_potentials_from_elements_at_0_K_eV": {"Ge": -0.33, "B": -0.29}, "in_equilibrium_with": ["solid NaGe from the Materials Project", "solid NaH from the Materials Project", "solid Na₂B₁₂H₁₂ from the Materials Project"]}, "capture_of_a_carrier": {"charge_before": -1, "captures": "hole", "zero_phonon_line_eV": 4.92, "relaxation_energy_eV": 1.36, "mean_phonon_energy_meV": 86, "huang_rhys_factor": 15.8, "classical_barrier_to_nonradiative_capture_eV": 2.34, "emission_peak_if_radiative_eV": 3.56, "emission_width_at_300_K_eV": 0.83}}, "ground_state": {"method": "r²SCAN", "program": "our DFT code", "energy_above_hull_meV_per_atom": 0, "magnetic_order": "none"}, "notes_on_the_results": {"notes": ["Aligned by the mean electrostatic potential, HSE06's valence-band top lies 0.55 eV below r²SCAN's, and its conduction-band bottom 0.25 eV above r²SCAN's, whose gap is 6.82 eV with the supercell's settings. Unless it is said below, a deep level stays put while those edges move, so its depth changes by that edge's shift.", "The level (+1/−1) takes more than one electron at once (negative U), and there the charge 0 lies 0.13 eV higher.", "At a charge of +1, it has 4 H at 1.52 Å, where B had 4 H at 1.22 Å. At a charge of −1, it has 4 H at 1.58 to 1.84 Å, where B had 4 H at 1.22 Å, and 2 H atoms have moved 1.2 to 1.3 Å off their sites.", "By these energies the crystal can't form from H₂ at 1000 K and 1 bar (−0.71 eV for H), so the growth that needs the least of that gas is taken, whether or not it is the best.", "At a charge of −1 the defect can capture a hole from the valence-band top, which frees 4.92 eV. The atoms then move, by 2.7 amu^½ Å in mass-weighted distance, and give 1.36 eV to phonons, so the emission peaks at 3.56 eV. Of that relaxation, 0.51 eV is the correction for the cell's size, mostly for the ions' polarisation beyond it. The motion and its forces are only those within the cell. By the forces that set off that motion, the phonons' mean energy is 86 meV, and so the Huang–Rhys factor is 16. That makes the band 0.80 eV wide at half its height in the cold, and 0.83 eV at 300 K. The two states' parabolas cross 2.3 eV up, which is the classical barrier to capture without light. Any error in HSE06's gap passes into these energies. This capture is at the level (0/−1), 4.92 eV above the valence-band top and 2.70 eV below the conduction-band bottom. That isn't among the levels above, since the state at a charge of 0 misses being stable by 0.13 eV where it comes nearest. In that state, with one unpaired electron and 81% of the atoms' spin on one Ge and two H, it has 4 H at 1.58 to 1.69 Å, where B had 4 H at 1.22 Å, and one H atom has moved 1.0 Å off its site. Stiff modes rule the phonons' mean energy, so the Huang–Rhys factor is a lower bound. The hole is taken from its band's edge, though by this method it first traps itself in this crystal, by 1.46 eV, which would lower the zero-phonon line by as much. In our tests in GaN, this method's emission peaks were 0.15 to 0.9 eV too low.", "At a charge of −1 at least one starting structure didn't settle, or rearranged the whole cell, and is left out.", "With the Fermi level less than 1.20 eV above the valence-band top its energy is below zero, so it would form until it had pushed the Fermi level back. The supercell's shape and volume were held, and the strain around this Ge reaches its images, so the formation energies may be too high or too low.", "Only the nearest neighbours are listed, so longer bonds may be left out. HSE06 often makes so wide a gap too narrow, by a few tenths of an eV or, in the widest, by over 2 eV, so levels may lie further from one edge or both than is given, and one just inside the true gap may be missed. The edges' error also passes into the formation energies of charged states, and of those with a shallow or localised carrier."], "on_the_method": {"known_error": "Twenty donors' levels were 0.15 eV from measured ones on average, but the seven deeper than 0.1 eV were 0.4 off and the worst 1.4; formation energies were 0.5 eV off for Schottky and Frenkel pairs, nearly all in halides, and a like calculation of neutral oxygen vacancies was 0.8 eV off."}}, "run_times": {"this_property": ["Our DFT code, r²SCAN single point, 2 runs (12 atoms): 5 s (96 k-points) and 5 s (360 k-points) on 4 vCPUs (Intel Xeon).", "Our DFT code, HSE06 single point with band energies (12 atoms, 54 k-points, bands at 4 k-points): 10 s on 16 vCPUs (AMD EPYC).", "Our DFT code, r²SCAN single point with band energies (12 atoms, 245 k-points, bands at 4 k-points): 4 s on 4 vCPUs (AMD EPYC).", "Our DFT code, r²SCAN DFPT Γ-point phonons, permittivity and Born charges with their ground state (12 atoms, 96 k-points, further k-points of its own for the field's response): 17 s on 4 vCPUs (Intel Xeon Platinum 8488C).", "pydefect, finite-size charge corrections, 11 runs: 2 to 3 s each on 4 vCPUs, summing to 24 s.", "Its runs, timed or not, include those on the perfect crystal, and any on an element, but not those behind its hull of competing phases."]}}